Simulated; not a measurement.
{"formula": "SrPtPuO6", "space_group": "P-31c", "property": "orbital make-up of the electronic states", "method": {"name": "r²SCAN, with Löwdin's projections of the states", "program": "our DFT code", "known_error": "In our tests on 61 crystals, our DFT code and VASP agreed within 0.05 eV on a centre and 1 point on a share nine times in ten, but another choice of orbitals often changes a share by 10 to 60% of itself, and typically moves a centre by 0.1 eV, or by 0.3 for an early metal's d and 0.7 for a metal's p."}, "notes": ["Our DFT code projects the states on free atoms' orbitals, made orthogonal by Löwdin's method, and our own script averages over energy, so counts and shares are approximate.", "A shell's centre is the mean energy of the middle 80% of its filled states, over all its element's atoms, and its marks are the means around their 10% and 90% points. Its count includes its share of the bonds, so a formally empty shell has one too.", "What a shell has below the lowest energy that is counted, as in the 2s bands of N, O and F, is left out, so its count can be short.", "Energies are from the valence-band top, and states are counted down to −12 eV. A shell may have gaps between its marks, so its centre is a mean and needn't be a level. Weight in a distant band can pull a mark far out, and the centre too.", "In reality the 5f states of Pu are much changed by spin–orbit coupling and by correlation, which are left out, so their figures are only a rough guide.", "The shares of the highest filled and the lowest empty state are means over any states that are degenerate with them. Those within 0.3 eV can differ, since a flatter band nearby can outweigh that state.", "The rest of the states lies in shells that aren't named, such as most elements' outer s, or in no orbital, as between the atoms. Most metals' empty p shells aren't projected on, so their neighbours' counts and shares take in part of that weight.", "The empty d shell of Sr is projected on for the shares, and not for the counts.", "The d shells of Sr and Pu are wide enough to take in part of the neighbours' states, so their weight in the filled states can be too high.", "These states are calculated without spin–orbit coupling, which would split Pt 5d.", "The remaining notes are on the crystal's structure and ground state.", "A partly filled 5f shell has several states in r²SCAN, and a calculation can end in one that is up to 0.1 eV per atom above the lowest, with another gap and another ranking of the magnetic orders.", "r²SCAN puts the filled 5f levels of plutonium too high and the empty ones too low, so the real gap may be much wider than r²SCAN's, as it was by 1.5 to 2 eV in our tests of three dioxides.", "r²SCAN can choose the wrong magnetic order, or give one to a crystal that really has none."], "caution": "The crystal's structure or ground state is in some doubt; see the notes after the results.", "values": {"filled_shells": {"Pt 5d": {"electrons_per_atom": 7.5, "centre_eV": -4.21, "lower_mark_eV": -6.3, "upper_mark_eV": -0.7}, "Pu 6d": {"electrons_per_atom": 1.5, "centre_eV": -4.45, "lower_mark_eV": -6.2, "upper_mark_eV": -2.0}, "Pu 5f": {"electrons_per_atom": 4.8, "centre_eV": -1.97, "lower_mark_eV": -4.0, "upper_mark_eV": -0.3}, "O 2p": {"electrons_per_atom": 4.7, "centre_eV": -3.3, "lower_mark_eV": -5.9, "upper_mark_eV": -1.1}}, "shares_within_0.3_eV_of_the_valence_band_top_percent": {"Pu 5f": 52, "O 2p": 35, "Pt 5d": 9, "Sr 4d": 1, "the rest": 3}, "shares_within_0.3_eV_of_the_conduction_band_bottom_percent": {"Pu 5f": 78, "O 2p": 17, "Pt 5d": 3, "Sr 4d": 1, "the rest": 2}, "shares_of_the_highest_filled_state_percent": {"O 2p": 46, "Pu 5f": 34, "Pt 5d": 18, "the rest": 2}, "shares_of_the_lowest_empty_state_percent": {"Pu 5f": 81, "O 2p": 14, "Pt 5d": 2, "Sr 4d": 1, "the rest": 2}, "other_spins_edge_below_the_valence_band_top_eV": 0.27, "other_spins_edge_above_the_conduction_band_bottom_eV": 0.62, "top_and_bottom_have_opposite_spins": false}, "structure": {"cell": {"a": 5.311, "c": 11.055}, "sites": [["Sr", "2b", 0, 0, 0], ["Pt", "2c", "1/3", "2/3", 0.25], ["Pu", "2d", "2/3", "1/3", 0.25], ["O", "12i", 0.0094, 0.3632, 0.1479]], "relaxed_in": "r²SCAN", "starting_structure": "a calculated one from the Alexandria database"}, "ground_state": {"method": "r²SCAN", "program": "our DFT code", "energy_above_hull_meV_per_atom": 72, "magnetic_order": "ferromagnetic", "kind_of_order_is_decided_in_this_method": false}, "notes_on_the_results": {"notes": ["The remaining notes are on the crystal's structure and ground state.", "The ground state's moments on plutonium are the spins alone, without the orbital moments that spin–orbit coupling brings. The real moments on plutonium, and their order, may be quite different, or they may vanish.", "The magnetic order is undecided, since the lowest states are too close to rank with confidence.", "A distortion to a lower symmetry strains the crystal by up to 0.2% and shifts atoms by up to 0.03 Å, which is averaged out in the structure that is given."]}, "run_times": {"this_property": ["Our DFT code, r²SCAN single point with density of states, 2 runs (18 atoms, 147 k-points, 720-point k-mesh for the density of states, spin-polarised): 61 s to 2.0 min each on 16 vCPUs.", "Of these, the runs added for the analysis of the shells (methods run: r²SCAN) used 32 vCPU-minutes.", "Of these, the runs added for the analysis of the band edges (methods run: r²SCAN) used 16 vCPU-minutes.", "A calculation may also rest on runs that weren't added for it."]}}